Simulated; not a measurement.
{"material": "amorphous Si₉₅Y₅ oxynitride with 81% N", "family": "silicate glasses and oxynitrides", "design": {"base": "Si", "second": "Y", "second_percent": 5, "third": null, "third_percent": 0, "fourth": null, "fourth_percent": 0, "nitrogen": 81}, "nominal_atomic_percent": {"N": 47.33, "O": 11.1, "Si": 39.49, "Y": 2.08}, "method": "The learned potential PET-MAD-S 1.6 cooled 6 melts of about 101 atoms (starting temperature 3700 to 4100 K) at 82 to 90 K/ps, with its pressure corrected to DFT's, to 45% of their starting temperature, and then to 300 K in a few ps. r²SCAN+rVV10 then relaxed each glass's atoms and volume at 0 K. Springs kept the hot anions from pairing. So fast a quench leaves more disorder than a real glass has, and the composition may really crystallise or unmix. VASP then calculated the cells in r²SCAN+rVV10 at one k-point, without spin. A cell counts as relaxed if no force is over 0.15 eV/Å. A learned potential proposes how the ions follow a strain or a field, and directions in which it slides are pinned. That can leave one cell's modulus a fifth too high. The moduli are Voigt's averages, an upper bound. Neighbours are counted within 1.32 times the cation's usual distance to its three nearest anions, and their means are over the cations. The mean bond length averages each kind of bond's median. The formation energy is from the elements' crystals and molecules, whose runs had their own cutoff and k-meshes, with no correction. The electrons' responses are plain r²SCAN's. The spectrum is of independent electrons on a finer mesh, with the empty bands raised by HSE06's shift. Tauc's line is fitted where α is 30,000 to 200,000 per cm, and no gap is given where it ends well below the cells' lowest transitions. The index is at 633 nm, from ε∞ in a finite field, with that spectrum's dispersion.", "check_against_measurements": {"summary": "Against measurements on dense films and bulk glasses of oxides and oxynitrides, this method's mean error, and its root-mean-square error in a change, were: density 1% low and 5% (45 cases); Young's modulus 18% low and 21% (29 cases); index 1% high and 3% (34 cases); dielectric constant κ 3% low and 37% (76 cases); Tauc gap 13% low and 23% (31 cases, and 1 with no value). Over amorphous materials of all sorts, they were 1% high and 2% for 50 bond lengths, and 1% high and 13% for 53 coordination numbers. No formation energy or thermal conductivity was compared.", "properties": {"density": {"bar": "met", "least_change_taken_as_resolved": "12%"}, "Young's modulus": {"bar": "missed, with an error in a change of 21% (23% among films), against a bar of 11% and 64% for predicting no change", "least_change_taken_as_resolved": "26%"}, "refractive index": {"bar": "missed, with an error in a change of 4.1% among films, against a bar of 3.5% and 19% for predicting no change", "least_change_taken_as_resolved": "7%"}, "dielectric constant κ": {"bar": "missed, with an error in a change of 37% (45% among films), against a bar of 15% and 90% for predicting no change", "least_change_taken_as_resolved": "45%"}, "Tauc gap": {"bar": "missed, with an error in a change of 23%, against a bar of 9% and 39% for predicting no change", "least_change_taken_as_resolved": "26%"}, "mean bond length": {"bar": "missed, with an error in a change of 2.7% among films, against a bar of 2% and 22% for predicting no change", "least_change_taken_as_resolved": "4%"}, "mean coordination number": {"bar": "missed, with an error in a change of 13% (15% among films), against a bar of 10% and 69% for predicting no change", "least_change_taken_as_resolved": "17%"}}}, "density_g_per_cm3": {"mean": 3.153, "standard_error": 0.019, "cells": 6}, "youngs_modulus_gpa": {"mean": 231.491, "standard_error": 1.925, "cells": 6}, "refractive_index": {"mean": 1.98, "standard_error": 0.006, "cells": 4}, "static_dielectric_constant": {"mean": 8.569, "standard_error": 0.141, "cells": 4}, "tauc_gap_ev": {"mean": 4.57, "standard_error": 0.155, "cells": 4}, "mean_coordination": {"mean": 4.124, "standard_error": 0.015, "cells": 6}, "mean_bond_length_angstrom": {"mean": 1.772, "standard_error": 0.003, "cells": 6}, "formation_energy_ev_per_atom": {"mean": -1.421, "standard_error": 0.008, "cells": 6}, "reuss_lower_bound_on_youngs_modulus_gpa": 226.87, "neighbours": {"N": {"Si": {"number": 2.892, "median_distance_angstrom": 1.739}, "Y": {"number": 0.192, "median_distance_angstrom": 2.383}}, "O": {"Si": {"number": 2.015, "median_distance_angstrom": 1.641}, "Y": {"number": 0.269, "median_distance_angstrom": 2.434}}, "Si": {"N": {"number": 3.46, "median_distance_angstrom": 1.739}, "O": {"number": 0.565, "median_distance_angstrom": 1.641}}, "Y": {"N": {"number": 4.583, "median_distance_angstrom": 2.383}, "O": {"number": 1.5, "median_distance_angstrom": 2.434}}}, "spectrum": {"note": "Near and below the gap it includes the defect states that so fast a quench leaves.", "photon_energy_ev": [3.6, 4.1, 4.6, 5.1, 5.6, 6.1, 6.6, 7.1, 7.6], "epsilon_2": [0.0, 0.0, 0.026, 0.167, 0.423, 0.794, 1.323, 1.943, 2.481]}, "notes_on_the_results": {"remarks": ["HSE06's highest filled and lowest empty levels at Γ, which may be a defect's, lie 4.40, 4.52, 4.45, 4.26 eV apart in the cells. It puts the six levels on each side of the gap 0.93 eV further apart, on average, than r²SCAN does.", "Tauc's line is fitted to the cells' mean r²SCAN spectrum of independent electrons, raised by that much, where α is 30,000 to 200,000 cm⁻¹. α first reaches 10,000 cm⁻¹ at 4.90 eV and 100,000 cm⁻¹ at 6.05 eV.", "The cells' own indices are 1.973, 1.971, 1.980, 1.997, and those cells' mean density is 3.150 g/cm³."]}, "run_times": ["melt and quench on the learned potential PET-MAD-S 1.6 (with VASP's single points, to correct its pressure), 6 runs (99 to 101 atoms): 6,646 to 6,869 s each on 4 vCPUs (AMD EPYC).", "r²SCAN+rVV10 relaxation in VASP, 6 runs (99 to 101 atoms): 277 to 424 s each on 16 vCPUs (AMD EPYC, Intel Xeon).", "r²SCAN response to a field in VASP, 4 runs (99 to 101 atoms): 569 to 1,382 s each on 16 vCPUs (AMD EPYC, Intel Xeon).", "r²SCAN+rVV10 force constants in VASP, 4 runs (99 to 101 atoms): 339 to 445 s each on 16 vCPUs (AMD EPYC, Intel Xeon).", "r²SCAN+rVV10 elastic constants in VASP, 6 runs (99 to 101 atoms): 504 to 867 s each on 16 vCPUs (AMD EPYC, Intel Xeon).", "HSE06 levels in VASP, 4 runs (99 to 101 atoms): 116 to 256 s each on 16 vCPUs (Intel Xeon).", "r²SCAN optical spectrum in VASP, 4 runs (99 to 101 atoms): 300 to 907 s each on 16 vCPUs (AMD EPYC, Intel Xeon)."]}